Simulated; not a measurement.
{"formula": "Zr2Pt", "space_group": "I4/mcm", "property": "Bader charges", "method": {"name": "r²SCAN, with Bader's analysis of the density", "program": "our DFT code", "known_error": "In our tests on over 100 crystals, our DFT code's and VASP's mean charges of an element differed by 0.01 e in the median, and by about 0.3 e at most, in perchlorates, where our DFT code's match a calculation with all the electrons."}, "notes": ["A Bader charge is not an oxidation state: in a salt it's usually smaller, and in an alloy it also counts how the atoms share the space.", "Our own script averages the atoms' charges, and gives any maximum of the density on a bond between two like atoms of a non-metal or metalloid to those atoms.", "Electrons between the atoms, as in an electride, count as an atom's unless the density has a maximum there.", "The values leave out spin–orbit coupling."], "caution": "The crystal's structure or ground state is in some doubt; see the notes after the results.", "values": {"mean_charges_e": {"Zr": 0.98, "Pt": -1.96}, "mean_basin_volumes_Å3": {"Zr": 18.2, "Pt": 24.6}}, "structure": {"cell": {"a": 6.659, "c": 5.494}, "sites": [["Zr", "8h", 0.1601, 0.6601, 0], ["Pt", "4a", 0, 0, 0.25]], "relaxed_in": "r²SCAN", "starting_structure": "a calculated one from the Alexandria database"}, "ground_state": {"method": "r²SCAN", "program": "our DFT code", "energy_above_hull_meV_per_atom": 0, "magnetic_order": "none"}, "notes_on_the_results": {"notes": ["The remaining notes are on the crystal's structure and ground state.", "Learned potentials relaxed some other structures of this formula and put them higher, and DFT didn't calculate them, so one may still be lower."]}, "run_times": {"this_property": ["Our DFT code, r²SCAN single point with Bader charges (6 atoms, 9×9×9 k-mesh): 16 s on 4 vCPUs (AMD EPYC)."]}}